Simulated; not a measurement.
{"formula": "FrZnCmSe3", "space_group": "Cmcm", "property": "orbital make-up of the electronic states", "method": {"name": "r²SCAN+rVV10, with Löwdin's projections of the states", "program": "our DFT code", "known_error": "In our tests on 61 crystals, our DFT code and VASP agreed within 0.05 eV on a centre and 1 point on a share nine times in ten, but another choice of orbitals often changes a share by 10 to 60% of itself, and typically moves a centre by 0.1 eV, or by 0.3 for an early metal's d and 0.7 for a metal's p."}, "notes": ["Our DFT code projects the states on free atoms' orbitals, made orthogonal by Löwdin's method, and our own script averages over energy, so counts and shares are approximate.", "A shell's centre is the mean energy of the middle 80% of its filled states, over all its element's atoms, and its marks are the means around their 10% and 90% points. Its count includes its share of the bonds, so a formally empty shell has one too.", "In our tests against measurement (in arXiv:1505.05245 and arXiv:2007.11150), r²SCAN put the d states of Zn and Cd 1.6 to 3.2 eV too high.", "In reality the 5f states of Cm are much changed by spin–orbit coupling and by correlation, which are left out, so their figures are only a rough guide.", "The shares of the highest filled and the lowest empty state are means over any states that are degenerate with them. Those within 0.3 eV can differ, since a flatter band nearby can outweigh that state.", "The rest of the states lies in shells that aren't named, such as most elements' outer s, or in no orbital, as between the atoms. At the lowest empty state it is so large that the named shells are a poor description. Most metals' empty p shells aren't projected on, so their neighbours' counts and shares take in part of that weight.", "The d shell of Cm is wide enough to take in part of the neighbours' states, so its weight in the filled states can be too high.", "These states are calculated without spin–orbit coupling, which would split Se 4p.", "The remaining notes are on the crystal's structure and ground state.", "Nearly all the compounds of Cm and Fr from which the hull is built are copies of like elements' compounds, so a missing competing phase is likelier than usual.", "The gap in r²SCAN+rVV10 is typically 20 to 30% too narrow, by our tests.", "With spin–orbit coupling a gap in r²SCAN+rVV10 is usually too narrow, so it needn't be nearer the real one than the gap without.", "r²SCAN+rVV10 can choose the wrong magnetic order, or give one to a crystal that really has none."], "caution": "The crystal's structure or ground state is in some doubt; see the notes after the results.", "structure": {"cell": {"a": 4.196, "b": 16.098, "c": 11.111}, "sites": [["Fr", "4c", 0, 0.2604, 0.25], ["Zn", "4c", 0, 0.5412, 0.25], ["Cm", "4a", 0, 0, 0], ["Se", "4c", 0, 0.9482, 0.25], ["Se", "8f", 0, 0.3815, 0.5621]], "relaxed_in": "r²SCAN+rVV10", "starting_structure": "a guess, made by putting other elements into another crystal's structure, with its cell estimated from like compounds, by learned potentials and a fit to DFT's volumes"}, "values": {"filled_shells": {"Zn 3d": {"electrons_per_atom": 10.0, "centre_eV": -6.39, "lower_mark_eV": -6.5, "upper_mark_eV": -6.3}, "Cm 6d": {"electrons_per_atom": 2.0, "centre_eV": null, "lower_mark_eV": null, "upper_mark_eV": -1.1}, "Cm 5f": {"electrons_per_atom": 7.2, "centre_eV": -2.4, "lower_mark_eV": -2.6, "upper_mark_eV": -1.6}, "Se 4p": {"electrons_per_atom": 4.9, "centre_eV": -1.72, "lower_mark_eV": -3.8, "upper_mark_eV": -0.5}}, "shares_within_0.3_eV_of_the_valence_band_top_percent": {"Se 4p": 85, "Cm 5f": 10, "Cm 6d": 1, "Zn 3d": 1, "the rest": 3}, "shares_within_0.3_eV_of_the_conduction_band_bottom_percent": {"Cm 5f": 69, "Cm 6d": 14, "Se 4p": 4, "the rest": 13}, "shares_of_the_highest_filled_state_percent": {"Se 4p": 85, "Cm 5f": 12, "Zn 3d": 1, "the rest": 2}, "shares_of_the_lowest_empty_state_percent": {"Cm 6d": 21, "Se 4p": 9, "the rest": 70}}, "ground_state": {"method": "r²SCAN+rVV10", "program": "our DFT code", "energy_above_hull_meV_per_atom": 0, "magnetic_order": "antiferromagnetic"}, "notes_on_the_results": {"notes": ["Part of Cm 6d lies far down, among the s bands, which pull its lower mark down to −12.0 eV, and can pull its centre too, which comes out at −3.50 eV, so neither is given as a value.", "Energies are from the valence-band top, and states are counted down to −12 eV, or −17 for Zn 3d, Cm 6d and Se 4p. A shell may have gaps between its marks, so its centre is a mean and needn't be a level. Weight in a distant band can pull a mark far out, and the centre too.", "The remaining notes are on the crystal's structure and ground state.", "The ground state's band edges weren't searched for again with spin–orbit coupling, so its gap with that may be too wide."]}, "run_times": {"this_property": ["Our DFT code, r²SCAN+rVV10 single point with density of states (24 atoms, 3×3×3 k-mesh, 245-point k-mesh for the density of states, spin-polarised): 3.4 min on 16 vCPUs (AMD EPYC)."]}}